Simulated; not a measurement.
{"formula": "Ba2YCu3O7", "space_group": "Pmmm", "property": "the thermal expansion, the Grüneisen parameter, and the volume and bulk modulus when warm", "method": {"name": "quasi-harmonic phonons, starting from the crystal as relaxed in r²SCAN+U (U = 3 eV on Cu)", "program": "The DFT code; the learned potential PET-OMAD; the learned potential PET-MAD; the learned potential PET-OMat", "settings": {"functional": "PBEsol", "axes": false}, "run_in": "PBEsol", "by_quantity": ["bulk modulus: PBEsol, Reuss's bound at 300 K, on the crystal relaxed again in that", "Grüneisen parameter: PBEsol, quasi-harmonic to first order, at 300 K, on the crystal relaxed again in that", "heat capacity: PBEsol, quasi-harmonic to first order, at constant pressure, with the electrons' part, if any, at 300 K, on the crystal relaxed again in that", "linear thermal expansion: PBEsol, quasi-harmonic to first order, at 300 K, on the crystal relaxed again in that; a mean over directions", "mean linear thermal expansion: PBEsol, quasi-harmonic to first order, on the crystal relaxed again in that; a mean over directions"], "in_general": "Phonons at a few wavevectors are calculated with the crystal pulled and pushed, after relaxing it in the chosen functional. Grüneisen's relation gives the expansion, at the volume of 0 K. Further anharmonicity and magnetic disorder are left out. For 50 simple crystals at 300 K, PBEsol and r²SCAN were typically 5–10% off measurement, and one time in ten a quarter off (Adachi, 2009; Corruccini and Gniewek, 1961; others). The DFT code gives the forces and stresses. Our own scripts take the compliance and the phonons by finite differences, and sum over the modes. Learned potentials, on structures that they relaxed, usually guide the choice of wavevectors and swelling.", "caveats": ["Learned potentials only chose its wavevectors and screened its stability.", "Here the full approximation takes each frequency as a straight line in the strain. In our test on seven cubic crystals, a fifth to a third of its rise over the first-order value came from that simplification.", "Those differ slightly, which adds to the error of any difference between the runs, and can by itself fail a check.", "This first-order formula was chosen here over the full quasi-harmonic one because it matched measured expansions better, and this crystal may have been among those compared."]}, "values": {"mean_linear_thermal_expansion_at_300_K_by_PBEsol_in_10⁻⁶/K": 15.1, "mean_linear_thermal_expansion_from_300_to_1000_K_by_PBEsol_in_10⁻⁶/K": 16.6, "mean_Grüneisen_parameter_at_300_K_by_PBEsol": 1.97, "thermal_pressure_coefficient_at_300_K_by_PBEsol_in_MPa/K": 5.43, "Reuss_bulk_modulus_at_300_K_by_PBEsol_in_GPa": "114.1 (and 125.8 at 0 K without vibrations)", "heat_capacity_at_constant_pressure_at_300_K_by_PBEsol_in_J/(K·mol_of_atoms)": 22.3, "volume_at_300_K_with_vibrations_by_PBEsol_in_Å³_per_atom": "13.15 (and 12.92 without them)", "mean_linear_thermal_expansion_at_300_K_in_the_full_quasi-harmonic_approximation_by_PBEsol_in_10⁻⁶/K": 16.8, "share_of_the_positive_part_of_the_expansion_at_300_K_that_modes_with_a_negative_Grüneisen_parameter_cancel_by_PBEsol_in_%": 0}, "structure": {"cell": {"a": 3.834, "b": 3.877, "c": 11.663}, "sites": [["Ba", "2q", 0, 0, 0.3157], ["Y", "1a", 0, 0, 0], ["Cu", "1h", 0.5, 0.5, 0.5], ["Cu", "2t", 0.5, 0.5, 0.144], ["O", "1d", 0.5, 0, 0.5], ["O", "2r", 0, 0.5, 0.1219], ["O", "2s", 0.5, 0, 0.1219], ["O", "2t", 0.5, 0.5, 0.3421]], "relaxed_in": "r²SCAN+U (U = 3 eV on Cu)", "starting_structure": "a measured one from the Crystallography Open Database"}, "notes_on_the_results": {"notes": ["Thermal expansion, quasi-harmonic to first order, in the DFT code with PBEsol, after relaxing the crystal again in that method, to 12.92 Å³ per atom. There it has lost its moments, so these are the phonons of another electronic state. The phonons are frozen waves at one special wavevector, in a supercell of 52 atoms, with the crystal pulled and pushed by up to 0.8%. As a check, a set that samples the zone more coarsely (2 special wavevectors, in supercells of up to 52 atoms) gives a mean coefficient of 16.0 × 10⁻⁶/K and a mean Grüneisen parameter of 2.10. Both sets were chosen by the learned potentials PET-OMAD and PET-MAD, which give 16.5 and 12.5 × 10⁻⁶/K for the mean coefficient, on structures that the potentials relaxed and DFT didn't.", "At 300 K the mean linear coefficient is 15.1 × 10⁻⁶/K. The mean coefficient is 8.7 at 100 K, 13.3 at 200 K, 15.9 at 400 K, 16.4 at 500 K, 16.8 at 700 K and 17.2 at 1000 K, and averages 16.6 from 300 to 1000 K. By 1300 K its mean length has changed by over 1.7%, beyond which this first-order theory isn't trusted. At face value, and if the crystal stays solid, it gives 17.4 at 1300 K. The modes and the stiffness are kept as at 0 K, so a real crystal's coefficient usually rises further when hot.", "At 300 K the coefficient is the mean Grüneisen parameter, 1.97, times the heat capacity, 2.76 J/(K cm³), over three times the bulk modulus, 120.1 GPa by Reuss's bound, all at the volume that zero-point motion gives at 0 K. The first two multiply to the thermal pressure coefficient, by which the pressure rises at fixed volume: 5.43 MPa/K. The full quasi-harmonic approximation, which lets the crystal soften as it swells, gives 16.8 × 10⁻⁶/K, which is no surer. Here the full approximation takes each frequency as a straight line in the strain. In our test on seven cubic crystals, a fifth to a third of its rise over the first-order value came from that simplification.", "The lowest third of the modes, at 116 cm⁻¹ on average and with 44% of their kinetic energy on Ba, have a Grüneisen parameter of 2.58, and add 7.4 × 10⁻⁶/K to the mean coefficient. For the middle third (232 cm⁻¹, 51% on O) those are 1.65 and 4.4, and for the highest (425 cm⁻¹, 91% on O) 1.52 and 3.2. In the coarser set of wavevectors the parameters differ from these by up to 0.48, and the frequencies by up to 5%. The electrons add 0.1 × 10⁻⁶/K to the mean coefficient. No mode at these wavevectors has a negative Grüneisen parameter.", "Zero-point motion changes the static crystal's volume by +0.83%, and warming to 300 K by a further +0.89%, which makes 13.15 Å³ per atom. That takes the bulk modulus from the static crystal's 125.8 GPa to 114.1. The heat capacity at 300 K is 21.7 J/(K·mol of atoms) at constant volume, and 22.3 at constant pressure. Of each, 0.2 is the electrons'.", "The calculated modes' frequencies follow, in cm⁻¹ at the volume of 0 K, with each one's Grüneisen parameter under an even pressure in brackets. At q = (1/4, 1/4, 1/4): 75 (2.24), 81 (1.27), 90 (2.50), 91 (2.26), 93 (3.88), 106 (2.86), 115 (1.51), 121 (2.83), 135 (2.04), 143 (5.16), 144 (2.45), 156 (2.47), 158 (2.10), 162 (1.46), 178 (3.44), 181 (2.09), 194 (1.67), 214 (1.66), 218 (1.56), 224 (1.29), 237 (1.42), 244 (1.52), 269 (1.33), 287 (1.02), 298 (1.42), 304 (1.41), 328 (1.27), 334 (1.16), 349 (1.18), 366 (1.25), 388 (1.36), 395 (2.17), 431 (1.99), 435 (1.55), 444 (1.40), 469 (1.80), 511 (1.57), 533 (1.70), 546 (1.65). Here q is in the reciprocal axes of the conventional cell.", "In DFT the crystal is stable at the wavevectors that were calculated, near the volume that zero-point motion gives it, and hasn't been tested elsewhere. The electrons are smeared by 0.25 eV, which can hide an instability that comes from states near the Fermi level. The crystal is stable throughout the zone in the learned potentials PET-OMAD, PET-MAD and PET-OMat, on structures that the potentials relaxed and DFT didn't. Left out are defects, melting and other changes of phase, and any anharmonicity beyond the modes' shift with strain."]}, "run_times": {"this_calculation": ["PBEsol single point (26 atoms, 25 k-points, spin-polarised): 24 s on 4 vCPUs (AMD EPYC).", "PBEsol single point, 2 runs (26 atoms, 243 k-points, spin-polarised): 38 to 92 s each on 16 vCPUs (AMD EPYC).", "PBEsol relaxation (26 atoms, 135 k-points, 6 steps): 24 s on 16 vCPUs (Intel Xeon).", "PBEsol single point, 67 runs: from 9 s (26 atoms, 243 k-points) to 2.1 min (52 atoms, 48 k-points) on 16 vCPUs, summing to 53 min.", "PBEsol single point, 20 runs (26 atoms, 135 k-points): 21 to 40 s each on 4 vCPUs (AMD EPYC), summing to 12 min.", "The learned potential PET-OMAD, relaxation, and quasi-harmonic phonons in supercells (13-atom unit cell): 2.0 min on 4 vCPUs (AMD EPYC).", "The learned potential PET-MAD, relaxation, and quasi-harmonic phonons in supercells (13-atom unit cell): 3.0 min on 4 vCPUs (AMD EPYC).", "The learned potential PET-OMat, relaxation, and quasi-harmonic phonons in supercells (13-atom unit cell): 2.1 min on 4 vCPUs (AMD EPYC).", "Together these used 16 vCPU-hours."]}}